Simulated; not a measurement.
{"title": "Diffusion of Sn through NbC, by C vacancies", "series": ["Guests in NbC, on the C site", "Sn in conducting carbides, on a non-metal's site"], "method": "Plane-wave PAW DFT in our DFT code, in a neutral periodic cell of the ideal crystal, of fixed size, at 0 K, with no zero-point energy or spin–orbit coupling. The learned potential PET-OMat-S 1.0 proposed starting structures, and gives none of the values. r²SCAN relaxed them with quicker settings: a 2×2×2 k-mesh, a smearing of 0.2 eV, coarser grids, larger cores for a host's late metals, and plane waves that fade out around 390 eV. r²SCAN's energies are single points at those structures, on a 5×5×5 mesh (interpolated from a coarser one) with that cutoff at 390 eV and a search for lower electronic and magnetic states, and are extrapolated from a smearing of 0.1 eV to none. PBEsol, RPBE and optB86b-vdW gave single points on the coarse mesh, with spin only where r²SCAN has moments and with those structures stretched to each one's own lattice, and take r²SCAN's correction for the mesh.", "search": "The potential found 10 forms and tried 93 paths between them. r²SCAN then made 11 relaxations, screened the saddles that could matter by single points, and made 4 climbing-image elastic bands, from bent starts. No saddle's vibrations were calculated. The search allows one vacancy, within 5.8 Å of the guest, and at most one host atom on a wrong site, so it leaves out clusters of vacancies. This is diffusion through the perfect lattice, while in a real film grain boundaries are often much faster.", "definitions": "The migration barrier is the highest saddle of the lowest path found on which the guest can travel without end, over the defect's lowest form. The pair has to travel as a whole, so the vacancy must also get round the guest, or leave it and come back. A binding energy is positive where the two attract. The activation energies are the highest saddle over the lone guest on its site, with and without the cost of making the vacancy, and hold at low temperature while few guests are paired. But where a vacancy costs less than the binding energy, most guests on these sites are paired in equilibrium, so the one with equilibrium vacancies counts from the pair, and equals the migration barrier. Clusters aren't allowed for. A guest that prefers another sort of site has to pay that difference too. A removed host atom goes to a reservoir at either of two limits. Each is where the host meets that pure element (body-centred cubic Nb; diamond) or, if that comes first, where the other element's vacancies cost nothing. Each method has its own limits, which are named as in r²SCAN. These are outer bounds, which ignore antisites, the host's other compounds and any that the guest would form. A relaxation volume is by how much the defect would swell a free crystal, and directions are on the conventional cell's three axes.", "known_errors": "Against measurements, the main method's activation energies with equilibrium vacancies, taken at a pure element's chemical potential or midway between the two and not at these records' narrower limits, were 51% off on average (2.25 eV, and at worst 101% too high, for Mo in MoSi₂) for 10 cases in TiC, ZrC, NbC, NiAl, MoSi₂, TiSi₂, CoSi₂ and TiN, and 9 were too high. That misses our mark for the values. The other functionals erred alike. The cell's size and the search's limits explain a part. The rest, which wasn't tested, is probably that real samples are off stoichiometry, and diffuse by clusters of defects or along boundaries. So diffusion in a real film may be many decades faster. The barrier wasn't checked apart from the other terms. In tests, a final mesh 1.6 times as dense moved 9 barriers by 0.01 eV on average (0.4% of their size, and 0.03 eV at most), and 21 vacancies' formation energies by 0.03 eV on average (1.4% of their size, and 0.13 eV at most). Cells of twice the size moved 14 barriers by 0.09 eV on average (3.0% of their size, and 0.39 eV at most), and 12 vacancies' formation energies by 0.07 eV on average (2.3% of their size, and 0.29 eV at most). VASP in our DFT code's place moved 7 barriers by 0.01 eV on average (0.3% of their size, and 0.02 eV at most), and 4 vacancies' formation energies by 0.01 eV on average (0.3% of their size, and 0.02 eV at most). The search can miss a lower path or form. Of 53 routes that a test searched again, twice as hard and with other potentials, 4 ended with a saddle or a resting form over 0.1 eV lower, and 2 with one that much higher, by up to 23% of the barrier. Binding energies are less sure in proportion. The denser mesh moved 7 of them by 0.03 eV on average (9% of their size, and 0.06 eV at most), and the larger cells moved 10 by 0.04 eV (10%, and 0.14 eV at most).", "host": {"name": "NbC", "structure": "rock salt", "space_group": "Fm-3m (225)", "r²SCAN lattice constants, Å": [4.482, 4.482, 4.482], "r²SCAN bulk modulus, GPa": 311, "supercell": "128 sites, at least 12.68 Å from their images", "formation energy, eV per atom": {"r²SCAN": -0.69, "PBEsol": -0.63, "RPBE": -0.61, "optB86b-vdW": -0.65}, "r²SCAN mean Bader charges, e": {"Nb": 1.85, "C": -1.85}}, "values": {"migration barrier, eV": {"r²SCAN": 2.8, "PBEsol": 2.79, "RPBE": 2.61, "optB86b-vdW": 2.85}, "binding energy of the lowest pair, eV": {"r²SCAN": -0.04, "PBEsol": -0.03, "RPBE": -0.02, "optB86b-vdW": -0.03}, "activation energy at a fixed concentration of vacancies, eV": {"r²SCAN": 2.84, "PBEsol": 2.82, "RPBE": 2.63, "optB86b-vdW": 2.88}, "r²SCAN binding energy of a pair 5.49 Å apart, eV": -0.04, "the path's highest hop that moves the guest": {"in which": "the guest moves 2.93 Å", "its top over the lowest pair, eV": {"r²SCAN": 2.39, "PBEsol": 2.56, "RPBE": 2.32, "optB86b-vdW": 2.52}}, "directions": "That barrier is for travel in all three dimensions."}, "rates": {"about": "Each is log₁₀ of a rate in s⁻¹, as ν exp(−E/kT) with that functional's energy. ν is 10 THz, the frequency in a sine-shaped well of the limiting hop's r²SCAN height, length and mass. That leaves out the entropy and the number of equivalent hops, which can add two or more decades, and an error of 0.1 eV is 0.75 decades at 400 °C.", "one pair's passages over the highest saddle": {"100 °C": {"r²SCAN": -24.8, "PBEsol": -24.7, "RPBE": -22.2, "optB86b-vdW": -25.5}, "400 °C": {"r²SCAN": -7.9, "PBEsol": -7.9, "RPBE": -6.5, "optB86b-vdW": -8.3}, "800 °C": {"r²SCAN": -0.1, "PBEsol": -0.1, "RPBE": 0.8, "optB86b-vdW": -0.4}}}, "the lowest form, in r²SCAN": {"form": "The guest is on a site of C, 0.03 Å from its centre. Empty site: C (5.5 Å from the guest).", "guest's nearest atoms' distances, Å": {"Nb": [2.52, 2.52, 2.53, 2.53, 2.54, 2.54], "C": [3.16, 3.17, 3.17, 3.18, 3.18, 3.19, 3.19, 3.2, 3.2, 3.2, 3.2, 3.2]}, "guest's Bader charge, e": -0.52, "guest's Bader volume, Å³": 18.0, "guest's moment, μB": 0.0, "relaxation volume, Å³": 18.8, "atoms around the guest (x y z from it, Å)": "Nb -2.52 0.02 0.00; Nb 0.02 -2.52 0.00; Nb 0.04 0.04 -2.53; Nb 0.07 0.07 2.53; Nb 0.01 2.54 0.00; Nb 2.54 0.01 0.00; C -2.24 -2.24 0.00; C -2.24 0.02 2.25; C 0.02 -2.24 2.25; C -2.24 0.01 -2.25; C 0.02 -2.24 -2.25; C -2.24 2.27 0.00; C 2.27 -2.24 0.00; C 2.27 2.27 0.00; C 0.01 2.27 -2.26; C 0.03 2.27 2.26; C 2.27 0.01 -2.26; C 2.27 0.03 2.26"}, "the highest saddle, in r²SCAN": {"on a hop in which": "an atom of C moves 3.17 Å", "that atom's nearest atoms' distances, Å": {"Nb": [2.03, 2.05, 2.2, 2.53], "Sn": [2.09], "C": [2.46]}, "guest's nearest atoms' distances, Å": {"C": [2.09], "Nb": [2.52, 2.53, 2.54, 2.55, 2.56, 2.57]}, "guest's Bader charge, e": -0.15, "guest's Bader volume, Å³": 16.6, "guest's moment, μB": 0.0, "relaxation volume, Å³": 24.0, "atoms around the guest (x y z from it, Å)": "C 1.23 0.88 1.44; Nb 0.04 -2.52 -0.03; Nb -2.52 0.05 -0.03; Nb 0.05 0.06 -2.54; Nb 0.12 2.54 -0.10; Nb -0.16 -0.14 2.55; Nb 2.56 0.07 -0.12; C -2.23 -2.22 -0.03; C 2.28 -2.19 -0.02; C -2.19 2.28 -0.01; C 0.01 -2.23 2.24; C -2.21 0.04 -2.27; C 0.03 -2.21 -2.27; C -2.27 0.02 2.24; C 0.04 2.30 -2.27; C 2.30 0.04 -2.29; C 2.38 2.39 -0.13"}, "path": {"about": "Energies here are r²SCAN's with the quicker settings, over form A, which is the lowest with the final ones. These hops can be repeated without end, and each round advances the guest by 1.58 Å along [1 0 1] on average.", "forms": {"A": {"energy, eV": 0.0, "form": "The guest is on a site of C, 0.03 Å from its centre. Empty site: C (5.5 Å from the guest)."}, "B": {"energy, eV": 0.07, "form": "The guest is on a site of C, 0.12 Å from its centre. Empty site: C (3.0 Å from the guest)."}}, "hops": [{"from": "B", "to": "B", "in which": "an atom of C moves 3.17 Å", "top, eV": 2.74}, {"from": "B", "to": "B", "in which": "the guest moves 2.93 Å", "top, eV": 2.32}]}, "notes_on_the_results": {"doubts": ["In PBEsol and RPBE, unlike r²SCAN, this ideal crystal would gain by forming vacancies or its elements at any chemical potentials, so they have no values at the limits. In PBEsol that may come only from a slight distortion of the perfect supercell."]}, "run_times": ["r²SCAN relaxation of the perfect supercell, in our DFT code (128 atoms): 99 s on 16 vCPUs (AMD EPYC).", "r²SCAN single points at the full cutoff, on the fine mesh with a search for lower electronic states, and on the coarse mesh, in our DFT code, 2 runs (127 to 128 atoms): 658 to 703 s each on 16 vCPUs (AMD EPYC).", "single points in PBEsol, RPBE, optB86b-vdW, in our DFT code, 2 runs (127 to 128 atoms): 95 to 96 s each on 8 vCPUs (AMD EPYC).", "relaxations of a reference crystal or molecule in each functional, in our DFT code, 8 runs (1 to 8 atoms): 4 to 49 s each on 8 vCPUs (AMD EPYC).", "a search for forms and paths with the learned potential PET-OMat-S 1.0, which only proposes structures (127 atoms): 1,055 s on 8 vCPUs (Intel Xeon).", "a stretch of the search for the lowest path, which is many r²SCAN relaxations and elastic bands, in our DFT code (127 atoms): 98 s on one H100.", "r²SCAN single points at the full cutoff, on the fine mesh with a search for lower electronic states, and on the coarse mesh, in our DFT code, 6 runs (127 to 128 atoms): 26 to 44 s each on one H100.", "single points in PBEsol, RPBE, optB86b-vdW, in our DFT code, 2 runs (127 to 128 atoms): 21 to 27 s each on one H100.", "a search for single sites' forms with the learned potential PET-OMat-S 1.0, which only proposes structures, 2 runs (127 to 128 atoms): 123 to 370 s each on 4 vCPUs (AMD EPYC).", "r²SCAN relaxations of one site, in our DFT code, 2 runs (127 to 128 atoms): 92 to 205 s each on 8 vCPUs (AMD EPYC, AMD EPYC 9755)."]}